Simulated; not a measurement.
{"formula": "C16H11N5S2", "space_group": "P-1", "property": "Bader charges", "method": {"name": "r²SCAN+rVV10, with Bader's analysis of the density", "program": "our DFT code", "known_error": "In our tests on over 100 crystals, our DFT code's and VASP's mean charges of an element differed by 0.01 e in the median, and by about 0.3 e at most, in perchlorates, where our DFT code's match a calculation with all the electrons."}, "notes": ["Sites are numbered by element in the order of the structure's list, and are given only where an element's atoms differ by 0.05 e or more.", "A Bader charge is not an oxidation state: in a salt it's usually smaller, and in an alloy it also counts how the atoms share the space.", "Our own script averages the atoms' charges, and gives any maximum of the density on a bond between two like atoms of a non-metal or metalloid to those atoms.", "The remaining notes are on the crystal's structure and ground state.", "In a crystal of molecules, the gap in r²SCAN+rVV10 was typically 35 to 45% narrower than by G₀W₀ in our tests."], "structure": {"cell": {"a": 8.628, "b": 8.414, "c": 10.325, "alpha": 78.76, "beta": 75.09, "gamma": 86.39}, "sites": [["C", "2i", -0.0055, 0.2078, 0.0656], ["C", "2i", 0.0155, 0.2616, 0.8307], ["C", "2i", 0.091, 0.3076, 0.5816], ["C", "2i", 0.0973, 0.8513, 0.6759], ["C", "2i", 0.1071, 0.7636, 0.8027], ["C", "2i", 0.1953, 0.8151, 0.554], ["C", "2i", 0.1987, 0.2214, 0.645], ["C", "2i", 0.2264, 0.6418, 0.8033], ["C", "2i", 0.2429, 0.1069, 0.1396], ["C", "2i", 0.2561, 0.2247, 0.2143], ["C", "2i", 0.3047, 0.6876, 0.554], ["C", "2i", 0.3204, 0.6015, 0.6805], ["C", "2i", 0.3451, 0.9717, 0.1404], ["C", "2i", 0.3689, 0.2053, 0.2907], ["C", "2i", 0.4598, 0.9549, 0.2153], ["C", "2i", 0.4719, 0.0712, 0.291], ["H", "2i", 0.0123, 0.9511, 0.671], ["H", "2i", 0.0987, 0.3397, 0.4739], ["H", "2i", 0.1847, 0.8884, 0.4579], ["H", "2i", 0.1848, 0.1055, 0.9573], ["H", "2i", 0.1798, 0.3317, 0.2115], ["H", "2i", 0.3122, 0.1747, 0.5923], ["H", "2i", 0.3355, 0.8808, 0.0813], ["H", "2i", 0.3792, 0.655, 0.4608], ["H", "2i", 0.3784, 0.2983, 0.3475], ["H", "2i", 0.4382, 0.9409, 0.651], ["H", "2i", 0.5388, 0.8497, 0.2139], ["N", "2i", 0.065, 0.7338, 0.0395], ["N", "2i", 0.1356, 0.1251, 0.0546], ["N", "2i", 0.1561, 0.1938, 0.784], ["N", "2i", 0.4294, 0.4269, 0.8238], ["N", "2i", 0.4306, 0.4788, 0.6992], ["S", "2i", 0.0731, 0.6414, 0.2993], ["S", "2i", 0.291, 0.5242, 0.9337]], "relaxed_in": "r²SCAN+rVV10", "starting_structure": "a measured one from the Crystallography Open Database"}, "values": {"mean_charges_e": {"C": 0.17, "H": 0.12, "N": -1.0, "S": 0.45}, "charges_of_unlike_sites_e": {"C1": 1.21, "C2": 1.04, "C3": -0.28, "C4": -0.02, "C5": 0.04, "C6": -0.02, "C7": 0.51, "C8": -0.25, "C9": 0.35, "C10": -0.03, "C11": -0.03, "C12": 0.43, "C13": -0.02, "C14": -0.04, "C15": -0.04, "C16": -0.04, "H1": 0.07, "H2": 0.11, "H3": 0.07, "H4": 0.5, "H5": 0.06, "H6": 0.08, "H7": 0.08, "H8": 0.14, "H9": 0.06, "H10": 0.04, "H11": 0.09, "N1": -1.34, "N2": -1.33, "N3": -1.28, "N4": -0.48, "N5": -0.56, "S1": 0.24, "S2": 0.66}, "mean_basin_volumes_Å3": {"C": 10.3, "H": 6.0, "N": 14.5, "S": 25.3}}, "ground_state": {"method": "r²SCAN+rVV10", "program": "our DFT code", "energy_above_hull_meV_per_atom": 253, "magnetic_order": "none"}, "notes_on_the_results": {"notes": ["The remaining notes are on the crystal's structure and ground state.", "Its volume ends 7% smaller than in the measured structure from which it began. The calculation leaves out thermal and zero-point expansion."]}, "run_times": {"this_property": ["Our DFT code, r²SCAN+rVV10 single point with Bader charges (68 atoms, 60 k-points): 73 s on 16 vCPUs (Intel Xeon)."]}}